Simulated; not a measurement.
{"formula": "MoO2Cl2", "space_group": "Pmm2", "property": "spin–orbit splittings at the band edges", "method": {"name": "r²SCAN with spin–orbit coupling", "program": "dft", "known_error": "In our tests on 11 semiconductors with no atom heavier than tellurium, r²SCAN's split-off energies were typically 5% under the measured ones (in Carrier and Wei, arXiv:cond-mat/0403409), while its gaps are usually too narrow, and its spin splittings have had only one test against measurement (Sakano et al., arXiv:1205.3005)."}, "notes": ["The bands, and so the gap, were made self-consistent with spin–orbit coupling, with no atom moved.", "Coordinates of k are in the reciprocal axes of the conventional cell.", "The remaining notes are on the crystal's structure and ground state.", "The crystal lies 40 meV per atom above another structure of this formula, one built by analogy with a form of MoO₂Br₂, in space group Cc.", "The gap in r²SCAN+rVV10 is typically 20 to 30% too narrow, by our tests."], "values": {"r²SCAN_gap_without_the_coupling_eV": 1.75, "r²SCAN_gap_with_the_coupling_eV": 1.74, "valence_top_at": "near k = (0.22, 0, 0.49)", "conduction_bottom_at": "zone-boundary point k = (0, 0.5, 0)", "valence_spin_splitting_meV": 19, "conduction_spin_splitting_meV": 0, "conduction_spin_splitting_coefficient_α_eV_Å": "under 0.05"}, "structure": {"cell": {"a": 3.706, "b": 7.973, "c": 4.017}, "sites": [["Mo", "1a", 0, 0, 0], ["O", "1a", 0, 0, 0.4217], ["O", "1c", 0.5, 0, 0.9257], ["Cl", "2g", 0, 0.2841, 0.8987]], "relaxed_in": "r²SCAN+rVV10", "starting_structure": "a calculated one from the Alexandria database"}, "ground_state": {"method": "r²SCAN+rVV10", "program": "dft", "energy_above_hull_meV_per_atom": 40, "magnetic_order": "none"}, "notes_on_the_results": {"notes": ["Without the coupling, neither edge is a threefold level that lies clear of the other bands, so no split-off energy is given.", "Spins at the valence edge: the band's two branches lie 19 meV apart, with their spins along [0 1 0]. The edge is a valley away from the k-points at which time reversal makes them meet, so it has no linear coefficient.", "Spins at the conduction edge: the band's two branches lie within 1 meV of each other. Near the zone-boundary point k = (0, 0.5, 0) they have no splitting that is linear in k, or one with a coefficient under 0.05 eV Å. The fit gives about 0.035, which is too small to be resolved here."]}, "run_times": {"this_property": ["r²SCAN single point, 2 runs (5 atoms): 6 s (72 k-points) and 9 s (320 k-points) on 4 vCPUs (Intel Xeon).", "r²SCAN single point with band energies, 2 runs (5 atoms, 72 k-points): 9 s (bands at 33 k-points) and 13 s (bands at 121 k-points) on 4 vCPUs (Intel Xeon).", "r²SCAN+SOC single point with band energies (5 atoms, 72 k-points, with a search for the band edges over many further k-points): 33 s on 16 vCPUs (Intel Xeon).", "Together these used 11 vCPU-minutes."]}}